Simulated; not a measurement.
{"formula": "Tl2WBr6", "space_group": "I4/m", "property": "Bader charges", "method": {"name": "r²SCAN+U+rVV10 (U = 3 eV on W), with Bader's analysis of the density", "program": "our DFT code", "known_error": "In our tests on over 100 crystals, our DFT code's and VASP's mean charges of an element differed by 0.01 e in the median, and by about 0.3 e at most, in perchlorates, where our DFT code's match a calculation with all the electrons."}, "notes": ["A Bader charge is not an oxidation state: in a salt it's usually smaller, and in an alloy it also counts how the atoms share the space.", "Our own script averages the atoms' charges, and gives any maximum of the density on a bond between two like atoms of a non-metal or metalloid to those atoms.", "The values leave out spin–orbit coupling.", "The remaining notes are on the crystal's structure and ground state.", "The magnetic orders were compared without spin–orbit coupling, which is strong on W, and can change which is lowest.", "r²SCAN+U+rVV10 can choose the wrong magnetic order, or give one to a crystal that really has none."], "caution": "The crystal's structure or ground state is in some doubt; see the notes after the results.", "structure": {"cell": {"a": 7.025, "c": 11.092}, "sites": [["Tl", "4d", 0, 0.5, 0.25], ["W", "2a", 0, 0, 0], ["Br", "4e", 0, 0, 0.2341], ["Br", "8h", 0.1999, 0.2994, 0]], "relaxed_in": "r²SCAN+U+rVV10 (U = 3 eV on W)", "starting_structure": "a calculated one, made by putting other elements into a structure from the Materials Project or the Crystallography Open Database and relaxing it with the learned potential PET-OMat"}, "values": {"mean_charges_e": {"Tl": 0.73, "W": 1.83, "Br": -0.55}, "mean_basin_volumes_Å3": {"Tl": 31.0, "W": 14.3, "Br": 32.9}}, "ground_state": {"method": "r²SCAN+U+rVV10", "program": "our DFT code", "energy_above_hull_meV_per_atom": 0, "magnetic_order": "antiferromagnetic"}, "notes_on_the_results": {"notes": ["The remaining notes are on the crystal's structure and ground state.", "The gap in r²SCAN+U+rVV10 may be too narrow, but a U on Mo or W can also open a gap in a crystal that is really a metal."]}, "run_times": {"this_property": ["Our DFT code, r²SCAN+U+rVV10 single point with Bader charges (18 atoms, 72 k-points, spin-polarised): 36 s on 16 vCPUs (AMD EPYC)."]}}